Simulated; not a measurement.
{"formula": "SrFe3(PO4)3", "space_group": "Imma", "property": "refractive index and optical absorption", "method": {"name": "r²SCAN+U by independent particles, moved to HSE06's gap, without excitons, local fields, phonons or spin–orbit coupling", "program": "dft", "known_error": "We have no test on magnets, and in our tests on 54 other crystals with direct gaps over 1.2 eV, it missed the refractive index measured below the gap by 3% on average."}, "notes": ["In a magnet one shift for all transitions is crude, and those within an ion's own shell, which colour many such crystals, are missing.", "The onsets share the error of HSE06's gap. In our tests on 44 magnetic insulators of 3d metals, HSE06 missed the measured gap, mostly an edge of absorption, by 0.7 eV on average, and was usually too wide.", "The remaining notes are on the crystal's structure and ground state.", "In our tests on oxides, the gap in r²SCAN with a U missed measured ones by 0.5 eV on average, and was about as often too wide as too narrow.", "r²SCAN+U can choose the wrong magnetic order, or give one to a crystal that really has none."], "structure": {"cell": {"a": 10.484, "b": 13.47, "c": 6.542}, "sites": [["Sr", "4e", 0, 0.25, 0.4002], ["Fe", "4a", 0, 0, 0], ["Fe", "8g", 0.25, 0.6321, 0.25], ["P", "4e", 0, 0.25, 0.9052], ["P", "8g", 0.25, 0.0733, 0.25], ["O", "8h", 0, 0.1574, 0.0417], ["O", "8i", 0.1164, 0.25, 0.76], ["O", "16j", 0.1386, 0.0012, 0.796], ["O", "16j", 0.2103, 0.1363, 0.4329]], "relaxed_in": "r²SCAN+U (U = 2.5 eV on Fe)", "starting_structure": "a measured one from the Crystallography Open Database"}, "values": {"refractive_index_at_long_wavelengths": 1.8, "electronic_permittivity": 3.24, "refractive_index_at_589_nm": 1.9, "refractive_index_at_589_nm_by_polarisation": {"along a": 1.99, "along b": 1.82, "along c": 1.89}, "birefringence_at_long_wavelengths": 0.054, "birefringence_at_589_nm": 0.169, "abbe_number": null, "onset_of_direct_absorption_at_1_per_μm_eV": 2.34, "onset_above_band_gap_eV": 0.93, "onset_of_direct_absorption_at_10_per_μm_eV": 2.79, "direct_absorption_at_589_nm_per_μm": 0, "efficiency_of_an_ideal_solar_cell_0.5_μm_thick_by_direct_absorption_percent": 10.2}, "ground_state": {"method": "r²SCAN+U", "program": "dft", "energy_above_hull_meV_per_atom": 0, "magnetic_order": "antiferromagnetic"}, "notes_on_the_results": {"notes": ["Every transition is moved up by 0.51 eV, which makes the least direct gap 1.42 eV, as in HSE06. That is also its band gap, to within 0.02 eV.", "The transition across r²SCAN+U's least direct gap is forbidden or nearly so: its Kane energy 2|p|²/m is under 0.01 eV. No transition at that point up to 3.0 eV higher has a mean Kane energy of 1 eV.", "Direct absorption that is under 1 per μm, but can still matter in a thick piece, begins at the least direct gap of 1.42 eV.", "Some polarisation reaches 1 per μm at 2.32 eV, and at 2.54 eV all of them do, a spread of 0.22 eV. By axis, it is first reached at 2.32 eV along a, 2.54 eV along b and 2.39 eV along c.", "Up to 8 eV, the mean ε₂, smoothed, has peaks of 0.98 at 2.8 eV, 0.82 at 4.0 eV, 0.81 at 5.1 eV and 0.97 at 7.1 eV.", "The mean index doesn't rise from 656 nm to 486, where it is 1.86 and 1.82, so it has no Abbe number.", "Sunlight (AM1.5G) offers 32.6 mA/cm² above the band gap of 1.41 eV, of which a film 500 nm thick on a mirror, with no reflection at its front, absorbs 10.3. With only the radiative loss of a perfect absorber with that gap, a film's efficiency would be 10.2%."]}, "run_times": {"this_property": ["HSE06 single point with band energies (76 atoms, 4 k-points, bands at 4 k-points, spin-polarised): 1.8 min on 32 vCPUs (AMD EPYC).", "r²SCAN+U single point with independent-particle optics (76 atoms, 48 k-points, 287 empty bands, spin-polarised): 55 min on 32 vCPUs (AMD EPYC).", "r²SCAN+U single point with independent-particle optics (76 atoms, 48 k-points, 1 k-point for the optics, 174 empty bands, spin-polarised): 3.2 min on 16 vCPUs (AMD EPYC).", "Together these used 31 vCPU-hours."]}}